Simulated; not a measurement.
{"formula": "Ta3MoSe2S6", "space_group": "Imm2", "property": "orbital make-up of the electronic states", "method": {"name": "r²SCAN+rVV10, with Löwdin's projections of the states", "program": "our DFT code", "known_error": "In our tests on 61 crystals, our DFT code and VASP agreed within 0.05 eV on a centre and 1 point on a share nine times in ten, but another choice of orbitals often changes a share by 10 to 60% of itself, and typically moves a centre by 0.1 eV, or by 0.3 for an early metal's d and 0.7 for a metal's p."}, "notes": ["Our DFT code projects the states on free atoms' orbitals, made orthogonal by Löwdin's method, and our own script averages over energy, so counts and shares are approximate.", "A shell's centre is the mean energy of the middle 80% of its filled states, over all its element's atoms, and its marks are the means around their 10% and 90% points. Its count includes its share of the bonds, so a formally empty shell has one too.", "Energies are from the Fermi level, and states are counted down to −17 eV. A shell may have gaps between its marks, so its centre is a mean and needn't be a level. Weight in a distant band can pull a mark far out, and the centre too.", "Densities of states are of both spins, and are converged to about 5%, except beside narrow peaks and in dips. Those at the Fermi level are averaged over about 0.1 eV, so beside a steep edge they take in its tail.", "The rest of the states lies in shells that aren't named, such as most elements' outer s, or in no orbital, as between the atoms. Most metals' empty p shells aren't projected on, so their neighbours' counts and shares take in part of that weight.", "These states are calculated without spin–orbit coupling, which would split Se 4p and Ta 5d.", "The remaining notes are on the crystal's structure and ground state.", "The magnetic orders were compared without spin–orbit coupling, which is strong on Ta, and can change which is lowest.", "r²SCAN+rVV10 can give a metal moments that are too large, or that the real one lacks, and can choose the wrong order."], "structure": {"cell": {"a": 3.326, "b": 24.745, "c": 5.762}, "sites": [["Ta", "2a", 0, 0, 0], ["Ta", "4d", 0, 0.2502, 0.0147], ["Mo", "2b", 0, 0.5, 0.0236], ["Se", "4d", 0, 0.0661, 0.3492], ["S", "4d", 0, 0.187, 0.6837], ["S", "4d", 0, 0.3128, 0.6825], ["S", "4d", 0, 0.4372, 0.3449]], "relaxed_in": "r²SCAN+rVV10", "starting_structure": "a calculated one, made by putting other elements into a structure from the Materials Project or the Crystallography Open Database and relaxing it with the learned potential PET-OMat"}, "values": {"filled_shells": {"Ta 5d": {"electrons_per_atom": 3.8, "centre_eV": null, "lower_mark_eV": null, "upper_mark_eV": -0.5}, "Mo 4d": {"electrons_per_atom": 5.2, "centre_eV": -2.74, "lower_mark_eV": null, "upper_mark_eV": -0.4}, "Se 4p": {"electrons_per_atom": 4.2, "centre_eV": -3.0, "lower_mark_eV": -5.3, "upper_mark_eV": -1.0}, "S 3p": {"electrons_per_atom": 4.4, "centre_eV": -3.4, "lower_mark_eV": -5.6, "upper_mark_eV": -1.4}}, "states_at_the_fermi_level_per_eV_per_atom": 0.29, "mean_states_per_eV_per_atom_in_ranges_from_the_fermi_level": {"−1.5 to 0 eV": 0.49, "−0.3 to 0 eV": 0.34, "0 to 0.3 eV": 0.41, "0 to 1.5 eV": 0.17}, "shares_at_the_fermi_level_percent": {"Ta 5d": 50, "Mo 4d": 25, "S 3p": 13, "Se 4p": 7, "the rest": 5}, "states_at_the_fermi_level_per_eV_per_atom_of_its_element": {"Ta 5d": 0.58, "Mo 4d": 0.85, "Se 4p": 0.12, "S 3p": 0.075}}, "ground_state": {"method": "r²SCAN+rVV10", "program": "our DFT code", "energy_above_hull_meV_per_atom": 0, "magnetic_order": "antiferromagnetic"}, "notes_on_the_results": {"notes": ["Part of Ta 5d lies far down, among the s bands, which pull its lower mark down to −9.8 eV, and can pull its centre too, which comes out at −3.45 eV, so neither is given as a value.", "Part of Mo 4d lies far down, among the s bands, which pull its lower mark down to −7.4 eV, so that isn't given as a value.", "Within 1.5 eV of the Fermi level the density of states, per eV and atom and averaged over about 0.1 eV, is highest (0.77) at −0.60 eV. It stays above half of that from −0.83 to −0.18 eV. Within 1.5 eV of the Fermi level it is lowest (0.009) at +1.45 eV."]}, "run_times": {"this_property": ["Our DFT code, r²SCAN+rVV10 single point with density of states, 2 runs (24 atoms, 484 k-points, 2,400-point k-mesh for the density of states, spin-polarised): 22 to 30 min each on 16 vCPUs (AMD EPYC)."]}}